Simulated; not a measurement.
{"formula": "Y3Co2Ge3", "space_group": "Cmcm", "property": "vacancy", "of": {"defect": "Y vacancy", "site": ["Y", "4c", 0, 0.1367, 0.25], "charge": 0}, "method": {"name": "r²SCAN supercell, relaxed in a fixed cell", "program": "dft", "known_error": "In 25 pure metals the vacancy's energy was 0.3 eV from the measured one on average and up to 1.1 eV off; no alloy or metallic compound was checked, and of magnetic compounds only two oxides, whose O vacancies were 0.3 and 0.9 eV too high."}, "notes": ["It is in an antiferromagnetic supercell of 96 atoms that repeats every 10.5 Å.", "In the compound the chemical potential of Y is at most its element's, and wherever it is lower, the vacancy costs less by as much.", "An element's sites are numbered in the order in which the structure lists them.", "The remaining notes are on the crystal's structure and ground state.", "r²SCAN puts the magnetic metals Cr, Fe and Co too low in energy beside many of their compounds, so one that has been made can seem unstable, most of all where that element is among its competing phases.", "r²SCAN can give a metal moments that are too large, or that the real one lacks, and can choose the wrong order."], "structure": {"cell": {"a": 4.191, "b": 10.47, "c": 13.938}, "sites": [["Y", "4c", 0, 0.1367, 0.25], ["Y", "8f", 0, 0.4157, 0.1096], ["Co", "8f", 0, 0.29, 0.5867], ["Ge", "4c", 0, 0.8336, 0.25], ["Ge", "8f", 0, 0.122, 0.0411]], "relaxed_in": "r²SCAN", "starting_structure": "a calculated one from the Materials Cloud three-dimensional crystals database, as copied in the data set Massive Atomic Diversity"}, "values": {"formation_energy_with_its_atom_put_in_its_element_eV": 3.14, "the_same_with_no_atom_moved_eV": 3.38, "element_as": "hcp Y (space group P6_3/mmc, ferromagnetic in r²SCAN, unlike the real metal; the moments lower that metal by about 40 meV per Y atom)", "change_of_net_moment_muB": 0.7}, "ground_state": {"method": "r²SCAN", "program": "dft", "energy_above_hull_meV_per_atom": 11, "magnetic_order": "antiferromagnetic"}, "notes_on_the_results": {"notes": ["Of the sites that DFT relaxed, the cheapest is Y1.", "Relaxing moves the nearest atoms: 5 Ge by between 0.08 Å inwards and 0.20 Å outwards; 4 Co by 0.03 Å outwards.", "A learned potential (PET-OMat) gave DFT its first guesses, and found no other low minimum by pushing the atoms around this vacancy. Also relaxed: Y2, 0.55 eV higher (its largest move is Co's 0.17 Å). That comparison is only on the relaxation's coarser k-points."]}, "run_times": {"this_property": ["The learned potential PET-OMat, relaxations of a supercell with a vacancy (95 atoms, 2 defect positions): 70 s on 16 vCPUs (AMD EPYC).", "r²SCAN relaxation in a fixed cell, 3 runs (12 k-points, spin-polarised): from 4.4 min (96 atoms, 4 steps) to 11 min (95 atoms, 6 steps) on 16 vCPUs (Intel Xeon), summing to 21 min.", "r²SCAN single point, 5 runs (spin-polarised): from 33 s (32 atoms, 36 k-points) to 14 min (95 atoms, 72 k-points) on 16 vCPUs (Intel Xeon), summing to 26 min.", "Together these used 13 vCPU-hours.", "Its runs, timed or not, include those on the perfect crystal, but not any shared ones behind its element's energy."]}}